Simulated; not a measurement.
{"formula": "Rb4CaBr6", "space_group": "R-3c", "property": "lattice thermal conductivity", "of": {"temperature_K": 300}, "method": {"name": "the phonons' Boltzmann equation with three-phonon, four-phonon and isotope scattering, and wave-like tunnelling between branches, on forces from r²SCAN+rVV10", "program": "The DFT code, phono3py 4.13 and FourPhonon 1.3, with our own scripts for the force constants", "known_error": "In our test of r²SCAN near 300 K on 7 crystals with such strongly damped phonons, it was typically a factor of 1.4 from the measured value, and mostly too low."}, "notes": ["The crystal is taken as perfectly ordered, and any mixing of its elements on one kind of site, as in a solid solution, would usually lower the conductivity, and greatly if their masses differ widely.", "The conductivity is a mean over directions, for the perfect lattice as it is at 0 K, whether or not that survives to this temperature.", "The force constants were fitted to the forces in 64 randomly displaced supercells, with Born charges found by perturbation theory with r²SCAN.", "The strongest bonds set the cubic forces' share, which says little of a loosely held atom.", "The carriers' medians are weighted by the heat that each mode carries, and that of the free path needn't be the product of the other two. These medians follow whichever modes still carry the heat, so more scattering can raise them.", "Branches are counted from the lowest at each wavevector.", "The phonons' mesh has 375 wavevectors, and a listed mode's share of the heat is that of all its equivalent wavevectors together. The modes nearest Γ also stand for the longer waves that the mesh misses, so their shares, and those of the lowest frequencies, depend on the mesh.", "Tunnelling between branches is in the conductivity, and is left out of the shares of the heat and of the medians.", "An element's sites are numbered in the order in which the structure lists them.", "Wavevectors q are in the reciprocal axes of the conventional cell.", "The remaining notes are on the crystal's structure and ground state.", "The gap of a halide in r²SCAN+rVV10 is typically 25 to 35% too narrow, by our tests."], "caution": "Some of these results are doubtful; see the notes after them.", "values": {"conductivity_W_per_m_K": 0.38, "conductivity_by_axis_W_per_m_K": {"a": 0.33, "b": 0.33, "c": 0.48}, "isotopically_pure_conductivity_W_per_m_K": 0.38, "conductivity_in_100_nm_grains_W_per_m_K": 0.35, "conductivity_by_axis_within_one_100_nm_grain_W_per_m_K": {"a": 0.31, "b": 0.31, "c": 0.44}, "frequency_below_which_heat_is_carried_in_100_nm_grains_cm-1": {"50%": 28, "90%": 81}, "percent_of_heat_by_the_lowest_three_branches_in_100_nm_grains": 54, "lattice_thermal_diffusivity_mm2_per_s": 0.34, "isochoric_heat_capacity_MJ_per_m3_K": 1.11, "heat_carriers": {"median_free_path_nm": 6.6, "median_speed_km_per_s": 1.4, "median_lifetime_ps": 3.9, "percent_of_heat_capacity_that_carries_half_the_heat": 0.91}, "frequency_below_which_heat_is_carried_cm-1": {"50%": 25, "90%": 78}, "percent_of_heat_by_frequency_cm-1": {"0 to 10": 6, "10 to 20": 29, "20 to 30": 27, "30 to 40": 11, "40 to 50": 7, "50 to 60": 4, "60 to 70": 3, "70 to 80": 3, "80 to 90": 3, "90 to 100": 1, "over 100": 5}, "percent_of_heat_by_branch": {"1": 18, "2": 21, "3": 19, "4": 9, "5": 6, "6": 1, "7 to 66": 25}, "modes_that_carry_the_most_heat": [{"branch": 3, "at": "q = (1/5, 0, 0)", "equivalent_wavevectors": 6, "frequency_cm-1": 16, "speed_km_per_s": 2.6, "lifetime_ps": 11, "percent_of_heat": 5.0}, {"branch": 2, "at": "q = (1/5, 0, 0)", "equivalent_wavevectors": 6, "frequency_cm-1": 10, "speed_km_per_s": 1.7, "lifetime_ps": 17, "percent_of_heat": 3.5}, {"branch": 3, "at": "q = (0, 0, 1/5)", "equivalent_wavevectors": 2, "frequency_cm-1": 12, "speed_km_per_s": 3.0, "lifetime_ps": 24, "percent_of_heat": 3.4}, {"branch": 3, "at": "q = (1/5, 0, 1/5)", "equivalent_wavevectors": 6, "frequency_cm-1": 20, "speed_km_per_s": 2.7, "lifetime_ps": 7.8, "percent_of_heat": 3.3}, {"branch": 1, "at": "q = (1/5, 0, 0)", "equivalent_wavevectors": 6, "frequency_cm-1": 9, "speed_km_per_s": 1.4, "lifetime_ps": 20, "percent_of_heat": 2.9}, {"branch": 3, "at": "q = (0, 1/5, 1/5)", "equivalent_wavevectors": 6, "frequency_cm-1": 20, "speed_km_per_s": 2.7, "lifetime_ps": 6.6, "percent_of_heat": 2.7}, {"branch": 1, "at": "q = (0, 1/5, 1/5)", "equivalent_wavevectors": 6, "frequency_cm-1": 11, "speed_km_per_s": 1.6, "lifetime_ps": 15, "percent_of_heat": 2.1}, {"branch": 2, "at": "q = (0, 1/5, 1/5)", "equivalent_wavevectors": 6, "frequency_cm-1": 12, "speed_km_per_s": 1.5, "lifetime_ps": 15, "percent_of_heat": 2.0}], "heat_capacity_weighted_anharmonic_linewidth_percent_of_frequency": 5.4, "cubic_forces_at_classical_thermal_displacements_percent_of_harmonic": 28, "four_phonon_percent_of_heat_carrying_phonons_scattering": 13, "tunnelling_percent_of_conductivity": 39}, "structure": {"cell": {"a": 13.056, "c": 16.322}, "sites": [["Rb", "6a", 0, 0, 0.25], ["Rb", "18e", 0.3762, 0, 0.25], ["Ca", "6b", 0, 0, 0], ["Br", "36f", 0.0306, 0.1936, 0.3975]], "relaxed_in": "r²SCAN+rVV10", "starting_structure": "a calculated one from the Materials Cloud three-dimensional crystals database, as copied in the data set Massive Atomic Diversity"}, "ground_state": {"method": "r²SCAN+rVV10", "program": "dft", "energy_above_hull_meV_per_atom": 0, "magnetic_order": "none"}, "notes_on_the_results": {"notes": ["The conductivity would be 11% higher without four-phonon scattering, and unchanged in the relaxation-time approximation.", "Our own correction for the longest sound waves, which phono3py's mesh samples poorly, gives 8% of the conductivity.", "The grains' walls are taken to scatter every phonon. The conductivity in grains includes 0.15 W/(m K) of tunnelling, which was calculated again with the walls' scattering added to the modes' widths. The values by axis within one grain include tunnelling.", "Tunnelling isn't calculated again for the mean values without four-phonon scattering and with one isotope of each element, but is held at 0.15 W/(m K).", "By the fitted force constants, the lowest optical mode at Γ is 25 cm⁻¹, with 54% of its kinetic energy on Rb (39% on Rb1 and 16% on Rb2) and 46% on Br; and the lowest mode of the waves that double the cell, at q = (1/2, 0, 1/2), is 25 cm⁻¹, moving the atoms mostly perpendicular to c, with 52% of its kinetic energy on Br and 45% on Rb (24% on Rb2 and 21% on Rb1). Under 40 cm⁻¹ the fit can be off by tens of cm⁻¹, and can hide a weak instability. A mode can be low because its atoms are heavy, so these shares needn't show which atom is held most loosely.", "At 300 K its phonons are strongly damped. Heat then also shifts their frequencies, which is left out, and can change the value by a third or more.", "A separate calculation of its harmonic spectrum, by frozen waves, found no imaginary mode at its own wavevectors."]}, "run_times": {"this_property": ["Drawing of randomly displaced supercells: 1 s on 4 vCPUs (AMD EPYC).", "r²SCAN+rVV10 single point, 68 runs: from 7 s (66 atoms, 1 k-point) to 41 s (110 atoms, 4 k-points) on 16 vCPUs (AMD EPYC), summing to 19 min.", "r²SCAN DFPT permittivity and Born charges with their ground state (22 atoms, 3×3×3 k-mesh, further k-points of its own for the field's response): 18 s on 16 vCPUs (AMD EPYC).", "phono3py and FourPhonon, phonon Boltzmann transport with three-phonon scattering and randomly sampled four-phonon processes, after a fit of force constants to given forces (22 atoms, 375 three-phonon q-points): 4.8 min on 16 vCPUs (AMD EPYC).", "Together these used 6.3 vCPU-hours."]}}